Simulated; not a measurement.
{"formula": "PbBi2S4", "space_group": "Pnma", "property": "the elastic constants, and the bulk, shear and Young's moduli", "method": {"name": "small strains, starting from the crystal as relaxed in LAK", "program": "VASP 6.6.1", "run_in": "LAK", "as_run": ["VASP strained the relaxed crystal, in LAK."], "in_general": "The cell is strained slightly along each independent direction, its atoms are relaxed, and the elastic constants are read from the stresses, in the ground state's own method and magnetic order. The moduli are Hill's means for a dense polycrystal at 0 K. They say how a perfect crystal gives at first, and nothing of when it yields or breaks. Our DFT code, VASP or ABINIT gives the forces and stresses, and our own scripts fit the constants to them. Outside our DFT code they also relax the atoms, and they correct VASP's stress for its cutoff."}, "notes": ["VASP strained the relaxed crystal, in LAK."], "caution": "Some of these results are doubtful; see the notes after them.", "structure": {"cell": {"a": 12.673, "b": 4.119, "c": 15.105}, "sites": [["Pb", "4c", 0.2238, 0.25, 0.173], ["Bi", "4c", 0.0768, 0.25, 0.8998], ["Bi", "4c", 0.062, 0.25, 0.3885], ["S", "4c", 0.0052, 0.25, 0.2123], ["S", "4c", 0.0746, 0.25, 0.5849], ["S", "4c", 0.2768, 0.25, 0.81], ["S", "4c", 0.3699, 0.25, 0.5216]], "relaxed_in": "LAK", "starting_structure": "a measured one from the Crystallography Open Database"}, "values": {"bulk_modulus_in_GPa": null, "shear_modulus_in_GPa": null, "Young's_modulus_in_GPa": null}, "notes_on_the_results": {"notes": ["Stiffness: no reliable result. Two cells with opposite strains lie on average 0.13 meV per atom lower than they would if their stress were linear in the strain, so the stresses give no reliable elastic constants. That happens where the atoms are about to shift off their places, and any strain of that kind tips them.", "A linear fit to the stresses all the same gives, in GPa, C₁₁ = 33.1, C₁₂ = 17.4, C₁₃ = 3.8, C₂₂ = 85.9, C₂₃ = 26.5, C₃₃ = 61.7, C₄₄ = 21.3, C₅₅ = 10.0, C₆₆ = 8.6 (atoms relaxed under strains of about 1%, x along a and y in the plane of a and b). Hill's mean of those gives a bulk modulus of 26.9 GPa and a shear modulus of 15.2 GPa. These numbers may be far off, and don't count as results."]}, "run_times": {"this_calculation": ["The learned potential PET-OMat, finite-difference Hessian to precondition DFT's relaxation, 7 runs (28 atoms): 10 to 14 s each on 4 vCPUs, summing to 80 s.", "VASP, LAK relaxation in a fixed cell for the elastic constants, 7 runs (28 atoms, 24 k-points): from 22 min (5 steps) to 2.4 h (18 steps) on 16 vCPUs (AMD EPYC), summing to 6.6 h.", "Together these used 105 vCPU-hours."]}}